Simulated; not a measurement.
{"material": "amorphous Si₅₃Na₂₆Al₂₁ oxide", "family": "silicate glasses and oxynitrides", "design": {"base": "Si", "second": "Al", "second_percent": 21, "third": "Na", "third_percent": 26, "fourth": null, "fourth_percent": 0, "nitrogen": 0}, "nominal_atomic_percent": {"Al": 8.38, "Na": 10.38, "O": 60.08, "Si": 21.16}, "method": "One cell of this glass, which learned potentials quenched from the melt and DFT then relaxed. One cell's values scatter about the glass's. Springs kept the hot anions from pairing. So fast a quench leaves more disorder than a real glass has, and the composition may really crystallise or unmix. VASP then calculated the cells in r²SCAN+rVV10 at one k-point, without spin. A cell counts as relaxed if no force is over 0.15 eV/Å. A learned potential proposes how the ions follow a strain or a field, and directions in which it slides are pinned. That can leave one cell's modulus a fifth too high. The moduli are Voigt's averages, an upper bound. Neighbours are counted within 1.32 times the cation's usual distance to its three nearest anions, and their means are over the cations. The mean bond length averages each kind of bond's median. The formation energy is from the elements' crystals and molecules, whose runs had their own cutoff and k-meshes, with no correction. The electrons' responses are plain r²SCAN's. The spectrum is of independent electrons on a finer mesh, with the empty bands raised by HSE06's shift. Tauc's line is fitted where α is 30,000 to 200,000 per cm, and no gap is given where it ends well below the cells' lowest transitions. The index is at 633 nm, from ε∞ in a finite field, with that spectrum's dispersion.", "check_against_measurements": {"summary": "Against measurements on dense films and bulk glasses of oxides and oxynitrides, this method's mean error, and its root-mean-square error in a change, were: density 1% low and 5% (45 cases); Young's modulus 18% low and 21% (29 cases); index 1% high and 3% (34 cases); dielectric constant κ 3% low and 37% (76 cases); Tauc gap 13% low and 23% (31 cases, and 1 with no value). Over amorphous materials of all sorts, they were 1% high and 2% for 50 bond lengths, and 1% high and 13% for 53 coordination numbers. No formation energy or thermal conductivity was compared.", "properties": {"density": {"bar": "met", "least_change_taken_as_resolved": "12%"}, "Young's modulus": {"bar": "missed, with an error in a change of 21% (23% among films), against a bar of 11% and 64% for predicting no change", "least_change_taken_as_resolved": "26%"}, "refractive index": {"bar": "missed, with an error in a change of 4.1% among films, against a bar of 3.5% and 19% for predicting no change", "least_change_taken_as_resolved": "7%"}, "dielectric constant κ": {"bar": "missed, with an error in a change of 37% (45% among films), against a bar of 15% and 90% for predicting no change", "least_change_taken_as_resolved": "57%"}, "Tauc gap": {"bar": "missed, with an error in a change of 23%, against a bar of 9% and 39% for predicting no change", "least_change_taken_as_resolved": "26%"}, "mean bond length": {"bar": "missed, with an error in a change of 2.7% among films, against a bar of 2% and 22% for predicting no change", "least_change_taken_as_resolved": "4%"}, "mean coordination number": {"bar": "missed, with an error in a change of 13% (15% among films), against a bar of 10% and 69% for predicting no change", "least_change_taken_as_resolved": "17%"}}}, "atoms_in_the_cell": {"Al": 8, "Na": 10, "O": 59, "Si": 21}, "density_g_per_cm3": 2.288, "youngs_modulus_gpa": 52.828, "mean_coordination": 4.333, "mean_bond_length_angstrom": 1.919, "formation_energy_ev_per_atom": -2.919, "bulk_modulus_gpa": 23.552, "shear_modulus_gpa": 23.455, "failures": [], "structure_from_the_learned_potential": {"cubic_cell_side_angstrom": 11.368, "positions_angstrom": {"Al": [[3.051, 10.242, 7.0], [0.879, 5.517, 5.386], [2.003, 0.557, 1.78], [8.276, 0.073, 10.618], [1.073, 5.359, 10.872], [0.8, 8.074, 6.673], [11.203, 5.77, 8.129], [4.106, 7.027, 2.368]], "Na": [[2.975, 9.545, 4.166], [5.827, 3.021, 9.183], [6.888, 6.689, 8.747], [9.771, 6.48, 4.0], [8.946, 9.125, 5.552], [3.399, 6.186, 7.817], [3.535, 3.897, 0.738], [0.325, 2.448, 3.711], [6.709, 6.045, 1.008], [0.028, 9.756, 11.187]], "O": [[11.192, 6.537, 11.02], [7.569, 7.295, 10.759], [7.422, 3.703, 1.279], [4.466, 7.493, 9.617], [9.56, 2.754, 5.531], [2.461, 5.03, 5.929], [3.096, 2.697, 6.971], [7.488, 1.605, 10.898], [2.538, 8.029, 11.334], [8.091, 11.151, 8.874], [9.898, 0.391, 11.309], [4.495, 9.696, 11.071], [5.76, 4.84, 7.898], [10.208, 2.817, 8.212], [4.383, 10.747, 5.945], [2.438, 0.351, 3.519], [4.863, 4.007, 5.515], [1.177, 6.778, 7.827], [11.075, 2.638, 10.861], [10.759, 8.902, 7.39], [3.069, 1.988, 1.858], [9.773, 2.645, 1.7], [6.97, 10.445, 6.532], [2.692, 5.614, 10.263], [7.436, 2.056, 4.224], [8.761, 4.225, 3.539], [5.316, 3.0, 11.34], [5.976, 6.393, 5.813], [0.221, 7.102, 5.317], [6.467, 1.309, 1.896], [0.058, 6.782, 2.254], [0.389, 1.123, 1.632], [6.409, 11.035, 4.085], [6.035, 9.461, 8.865], [8.204, 8.648, 7.796], [7.928, 7.549, 4.376], [1.327, 4.748, 1.145], [9.518, 8.067, 1.021], [0.577, 2.246, 6.287], [7.873, 9.938, 0.031], [4.429, 6.36, 0.738], [2.166, 8.996, 6.2], [9.422, 5.372, 1.33], [5.597, 6.75, 3.205], [2.188, 10.492, 0.839], [0.596, 4.778, 3.79], [9.712, 6.605, 8.327], [7.43, 4.197, 5.863], [3.467, 9.75, 8.611], [4.856, 1.683, 3.911], [3.773, 8.765, 2.156], [2.637, 6.254, 2.92], [0.349, 4.56, 9.39], [9.709, 8.785, 9.919], [2.016, 0.241, 7.148], [1.31, 2.146, 8.822], [2.699, 2.905, 4.371], [11.073, 4.693, 6.618], [5.58, 8.733, 4.919]], "Si": [[1.806, 1.766, 7.303], [7.326, 10.014, 8.071], [3.303, 3.688, 5.68], [0.02, 2.946, 9.341], [3.276, 9.308, 0.72], [4.608, 9.165, 9.529], [10.574, 1.631, 0.678], [1.216, 5.623, 2.529], [5.798, 10.258, 5.397], [8.511, 8.501, 11.107], [9.682, 8.226, 8.387], [6.312, 1.158, 3.482], [8.215, 3.323, 4.791], [8.868, 3.968, 1.92], [3.333, 1.722, 3.445], [5.994, 4.865, 6.337], [6.592, 2.371, 0.629], [3.565, 6.839, 10.827], [6.373, 7.342, 4.518], [10.63, 3.106, 6.663], [10.366, 6.696, 1.013]]}}, "structure_relaxed_by_dft": {"cubic_cell_side_angstrom": 11.283, "positions_angstrom": {"Al": [[2.937, 10.169, 7.001], [0.814, 5.459, 5.456], [1.907, 0.498, 1.81], [8.202, 0.155, 10.482], [0.985, 5.389, 10.882], [0.721, 8.011, 6.69], [11.022, 5.699, 8.153], [4.066, 6.94, 2.445]], "Na": [[2.886, 9.524, 4.159], [5.779, 2.864, 9.063], [6.782, 6.588, 8.707], [9.641, 6.352, 4.036], [8.988, 9.071, 5.527], [3.313, 5.873, 7.907], [3.419, 3.842, 0.686], [0.367, 2.474, 3.682], [6.657, 6.039, 1.111], [0.009, 9.661, 11.04]], "O": [[11.063, 6.613, 11.016], [7.412, 7.322, 10.745], [7.355, 3.697, 1.303], [4.456, 7.346, 9.615], [9.562, 2.573, 5.557], [2.415, 4.946, 5.92], [3.362, 2.544, 6.497], [7.437, 1.704, 10.72], [2.488, 7.892, 0.016], [7.974, 11.103, 8.761], [9.84, 0.452, 11.109], [4.381, 9.613, 10.992], [5.651, 4.702, 7.755], [10.408, 2.519, 8.199], [4.254, 10.647, 5.918], [2.414, 0.448, 3.544], [4.88, 4.242, 5.2], [1.104, 6.68, 7.821], [0.316, 2.28, 10.717], [10.614, 8.844, 7.408], [3.028, 1.871, 1.678], [9.832, 2.847, 1.298], [6.854, 10.423, 6.446], [2.616, 5.504, 10.236], [7.465, 1.849, 4.183], [8.828, 3.996, 3.502], [5.241, 3.009, 11.242], [6.281, 6.363, 5.83], [0.106, 7.021, 5.374], [6.48, 1.264, 1.803], [0.02, 6.837, 2.332], [0.269, 1.04, 1.764], [6.186, 10.883, 3.969], [5.9, 9.429, 8.779], [8.053, 8.584, 7.719], [7.916, 7.664, 4.21], [1.233, 4.77, 1.226], [9.388, 8.153, 1.072], [0.756, 2.237, 6.12], [7.733, 9.993, 0.048], [4.36, 6.231, 0.825], [1.964, 9.046, 6.135], [9.252, 5.491, 1.439], [5.573, 6.654, 3.249], [2.065, 10.329, 0.899], [0.49, 4.778, 3.846], [9.538, 6.547, 8.331], [7.407, 4.001, 5.795], [3.323, 9.47, 8.538], [4.857, 1.779, 3.761], [3.741, 8.676, 2.187], [2.576, 6.239, 3.032], [0.153, 4.536, 9.498], [9.531, 8.777, 9.875], [2.096, 0.34, 7.409], [1.724, 2.686, 8.524], [2.742, 3.119, 4.019], [10.964, 4.574, 6.682], [5.482, 8.609, 4.963]], "Si": [[2.039, 1.869, 7.13], [7.194, 9.964, 7.977], [3.366, 3.761, 5.396], [0.314, 2.913, 9.262], [3.202, 9.192, 0.758], [4.514, 9.023, 9.47], [10.625, 1.613, 0.581], [1.144, 5.641, 2.615], [5.665, 10.163, 5.347], [8.352, 8.538, 11.084], [9.507, 8.172, 8.366], [6.268, 1.097, 3.382], [8.237, 3.122, 4.759], [8.834, 3.978, 1.855], [3.334, 1.787, 3.278], [6.028, 4.819, 6.219], [6.539, 2.395, 0.586], [3.529, 6.706, 10.813], [6.402, 7.322, 4.493], [10.677, 2.948, 6.643], [10.234, 6.784, 1.095]]}}, "run_times": ["melt and quench on the learned potential PET-MAD-S 1.6 (with VASP's single points, to correct its pressure), 6 runs (98 to 102 atoms): 3,934 to 4,317 s each on 4 vCPUs (AMD EPYC).", "r²SCAN+rVV10 relaxation in VASP, 6 runs (98 to 102 atoms): 631 to 2,565 s each on 16 vCPUs (AMD EPYC, Intel Xeon).", "r²SCAN response to a field in VASP, 4 runs (98 to 102 atoms): 1,146 to 2,067 s each on 16 vCPUs (AMD EPYC).", "r²SCAN+rVV10 force constants in VASP, 4 runs (98 to 102 atoms): 949 to 1,215 s each on 16 vCPUs (AMD EPYC, Intel Xeon).", "r²SCAN+rVV10 elastic constants in VASP, 6 runs (98 to 102 atoms): 1,271 to 2,330 s each on 16 vCPUs (AMD EPYC, Intel Xeon).", "HSE06 levels in VASP, 4 runs (98 to 102 atoms): 147 to 251 s each on 16 vCPUs (AMD EPYC, Intel Xeon).", "r²SCAN optical spectrum in VASP, 4 runs (98 to 102 atoms): 290 to 676 s each on 16 vCPUs (AMD EPYC, Intel Xeon).", "r²SCAN response to a field in VASP (again, by damped steps, as the Born charges had missed their sum rule), 2 runs (98 to 102 atoms): 1,814 to 2,909 s each on 16 vCPUs (AMD EPYC)."]}